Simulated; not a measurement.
{"formula": "BaHfSe3", "space_group": "C2/c", "property": "band gap", "method": {"name": "HSE06, without phonons or spin–orbit coupling, but for the values that name the coupling", "program": "dft", "known_error": "In our tests on 27 semiconductors to which it gave under 1 eV, HSE06 missed the measured gap by 0.2 eV on average."}, "notes": ["The change that spin–orbit coupling makes to the gap is from HSE06 made self-consistent with it.", "In our tests on 16 gaps under 4 eV, HSE06 with the coupling was 0.2 eV narrower than measured on average, and it can be 1 eV narrower in an ionic crystal.", "The remaining notes are on the crystal's structure and ground state.", "The ground state's two gaps alone don't show whether spin–orbit coupling has inverted the bands."], "caution": "The crystal's structure or ground state is in some doubt; see the notes after the results.", "values": {"band_gap_eV": 0.54, "gap_type": "direct", "valence_top_at": "Γ", "conduction_bottom_at": "Γ", "least_direct_gap_eV": 0.54, "band_gap_with_spin_orbit_eV": 0.38, "least_direct_gap_with_spin_orbit_eV": 0.38}, "structure": {"cell": {"a": 7.156, "b": 12.408, "c": 6.467, "beta": 100.46}, "sites": [["Ba", "4e", 0, 0.3238, 0.25], ["Hf", "4a", 0, 0, 0], ["Se", "4e", 0, 0.8285, 0.25], ["Se", "8f", 0.2388, 0.4167, 0.6973]], "relaxed_in": "r²SCAN+rVV10", "starting_structure": "a calculated one from the Alexandria database"}, "ground_state": {"method": "r²SCAN+rVV10", "program": "dft", "energy_above_hull_meV_per_atom": 44, "band_gap_eV": 0.19, "band_gap_with_spin_orbit_eV": 0.05, "magnetic_order": "none"}, "notes_on_the_results": {"notes": ["The remaining notes are on the crystal's structure and ground state.", "The crystal lies 44 meV per atom above another structure of this formula, one from our own calculations in space group Pnma."]}, "run_times": {"this_property": ["HSE06 single point with band energies, 6 runs (10 atoms): from 18 s (20 k-points, bands at 2 k-points) to 40 s (75 k-points, bands at 5 k-points) on 16 vCPUs (AMD EPYC), summing to 2.8 min.", "HSE06+SOC single point (10 atoms, 36 k-points): 2.6 min on 16 vCPUs (AMD EPYC).", "HSE06+SOC single point with band energies, 2 runs (10 atoms, 36 k-points, bands at 5 k-points): 2.2 to 2.5 min each on 32 vCPUs (AMD EPYC).", "Together these used 3.9 vCPU-hours."]}}